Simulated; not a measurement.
{"formula": "Li2SrGeS4", "space_group": "I-42m", "property": "electric field gradients and quadrupole couplings", "method": {"name": "r²SCAN", "program": "dft", "known_error": "In our tests on 74 crystals, 83 quadrupole couplings of various elements lay typically 10% from the measured ones, and within 25% four times in five, though small ones can be far off."}, "notes": ["The gradients are for atoms at rest. Vzz is the tensor's principal value of largest size. A coupling is the size of eQVzz/h, for the isotope's tabulated quadrupole moment Q (Stone, IAEA, INDC(NDS)-0833, 2021).", "The remaining notes are on the crystal's structure and ground state.", "The gap in r²SCAN is typically 20 to 30% too narrow, by our tests."], "values": {"sites": {"Li": {"Vzz_1e21_V_per_m2": 0.193, "asymmetry": 0.0, "Vzz_axis": "along c", "isotope": "7Li", "quadrupole_coupling_size_MHz": 0.187, "highest_NQR_line_MHz": 0.093}, "Sr": {"Vzz_1e21_V_per_m2": -0.73, "asymmetry": 0.0, "isotope": "87Sr", "quadrupole_coupling_size_MHz": 5.37, "highest_NQR_line_MHz": 0.894}, "Ge": {"Vzz_1e21_V_per_m2": 0.52, "asymmetry": 0.0, "isotope": "73Ge", "quadrupole_coupling_size_MHz": 2.48, "highest_NQR_line_MHz": 0.413}, "S": {"Vzz_1e21_V_per_m2": 14.0, "asymmetry": 0.09, "isotope": "33S", "quadrupole_coupling_size_MHz": 23.5, "highest_NQR_line_MHz": 11.8}}}, "structure": {"cell": {"a": 6.56, "c": 7.822}, "sites": [["Li", "4d", 0, 0.5, 0.25], ["Sr", "2a", 0, 0, 0], ["Ge", "2b", 0, 0, 0.5], ["S", "8i", 0.1959, 0.1959, 0.3379]], "relaxed_in": "r²SCAN", "starting_structure": "a measured one from the Crystallography Open Database"}, "ground_state": {"method": "r²SCAN", "program": "dft", "energy_above_hull_meV_per_atom": 0, "magnetic_order": "none"}, "run_times": {"this_property": ["r²SCAN single point with electric field gradients (8 atoms, 6×6×6 k-mesh): 7 s on 4 vCPUs (AMD EPYC)."]}}